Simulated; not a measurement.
{"formula": "Sr6CaMn4O13", "space_group": "P2_1", "property": "band gap", "method": {"name": "HSE06, without phonons or spin–orbit coupling", "program": "dft", "known_error": "In our tests on 44 magnetic insulators of 3d metals, HSE06 missed the measured gap, mostly an edge of absorption, by 0.7 eV on average, and was usually too wide."}, "notes": ["Excitations within a partly filled d shell can absorb light far below this gap.", "Coordinates of k are in the reciprocal axes of the conventional cell.", "The remaining notes are on the crystal's structure and ground state.", "r²SCAN+U can choose the wrong magnetic order, or give one to a crystal that really has none."], "structure": {"cell": {"a": 6.817, "b": 9.744, "c": 9.989, "beta": 93.94}, "sites": [["Sr", "2a", 0.002, 0, 0.2502], ["Sr", "2a", 0.1619, 0.8598, 0.551], ["Sr", "2a", 0.1642, 0.6413, 0.054], ["Sr", "2a", 0.3339, 0.988, 0.9127], ["Sr", "2a", 0.3369, 0.514, 0.4147], ["Sr", "2a", 0.4925, 0.6758, 0.786], ["Ca", "2a", 0.4946, 0.8207, 0.2912], ["Mn", "2a", 0.0738, 0.1683, 0.676], ["Mn", "2a", 0.078, 0.3346, 0.1726], ["Mn", "2a", 0.272, 0.3209, 0.9654], ["Mn", "2a", 0.2725, 0.1759, 0.4722], ["O", "2a", -0.0006, 0.0013, 0.7512], ["O", "2a", 0.0063, 0.1079, 0.4786], ["O", "2a", 0.0077, 0.3928, 0.9759], ["O", "2a", 0.1599, 0.7532, 0.795], ["O", "2a", 0.1694, 0.7483, 0.2952], ["O", "2a", 0.1758, 0.1713, 0.082], ["O", "2a", 0.1779, 0.3291, 0.585], ["O", "2a", 0.3416, 0.4087, 0.1638], ["O", "2a", 0.3408, 0.0967, 0.6698], ["O", "2a", 0.3525, 0.0229, 0.376], ["O", "2a", 0.3501, 0.4653, 0.8611], ["O", "2a", 0.4941, 0.7271, 0.0561], ["O", "2a", 0.4918, 0.769, 0.5452]], "relaxed_in": "r²SCAN+U (U = 1.7 eV on Mn)", "starting_structure": "a calculated one from the Materials Project"}, "values": {"band_gap_eV": 3.63, "gap_type": "direct", "valence_top_at": "zone-boundary point k = (0.5, 0.5, 0)", "conduction_bottom_at": "zone-boundary point k = (0.5, 0.5, 0)", "least_direct_gap_eV": 3.63, "sizes_of_the_largest_moments_within_atomic_spheres_μB": {"Mn": 3.11}}, "ground_state": {"method": "r²SCAN+U", "program": "dft", "energy_above_hull_meV_per_atom": 24, "band_gap_eV": 2.42, "magnetic_order": "antiferromagnetic"}, "run_times": {"this_property": ["HSE06 single point with band energies (48 atoms, 12 k-points, bands at 7 k-points, spin-polarised): 2.1 min on 32 vCPUs (AMD EPYC)."]}}